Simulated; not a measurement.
{"formula": "NbSe5", "space_group": "Cmcm", "property": "surface energy and work function", "of": {"face": "(0 4 1)", "terminations": ["Se, with Se at 0.61 Å, Nb at 1.91 Å, 2 Se at 3.09 Å, Se at 3.28 Å and 2 Se at 3.77 Å beneath it as cut", "Se, with Se at 0.61 Å, Se at 1.05 Å, Nb at 1.91 Å, Se at 2.52 Å, 2 Se at 3.09 Å, Se at 3.28 Å and 2 Se at 3.77 Å beneath it as cut"]}, "method": {"name": "r²SCAN+rVV10 on a slab", "program": "dft", "known_error": "In our r²SCAN tests, work functions were 0.2 eV too low on average and up to 0.7 (37 faces of 16 crystals), and five elements' mean surface energies within 21% of measurement; compounds' are untested."}, "notes": ["The surface stress is rough: in our test on one face of a metal, it went from 0.8 to 1.9 N/m with the mesh and the thickness.", "Layers, chains or molecules can stay where the learned potential left them, with forces under the limit, so the outer atoms' moves are unsure.", "The cut isn't flat, but goes round some atoms.", "The cut breaks 1.1 Nb–Se (2.66 Å) bonds per nm², besides 2.2 Se–Se (3.00 Å) contacts, for the two new faces together.", "The slab's two sides differ, so its energy and stress are their means, and any pair of numbers is in the order of the terminations.", "The slab is bare and stoichiometric. A learned potential (PET-OMat) chose its cut and starting positions, from which r²SCAN+rVV10 relaxed it, with its middle held. A reconstruction may have been missed, and no other thickness was tried."], "caution": "Some of these results are doubtful; see the notes after them.", "values": {"mean_surface_energy_J_per_m2": 0.26, "work_function_eV": [4.37, 4.5], "mean_tensile_surface_stress_averaged_over_directions_N_per_m": 0.2, "outer_atoms_move_out_from_slab_middle_A": [{"Se": -0.11}, {"Se": -0.06}]}, "structure": {"cell": {"a": 3.522, "b": 13.609, "c": 12.481}, "sites": [["Nb", "4c", 0, 0.1965, 0.25], ["Se", "4c", 0, 0.8393, 0.25], ["Se", "8f", 0, 0.2901, 0.063], ["Se", "8f", 0, 0.4255, 0.6572]], "relaxed_in": "r²SCAN+rVV10", "starting_structure": "a calculated one from the Alexandria database", "slab": {"atoms": 48, "thickness_A": 13.1, "surface_cell": {"a": 3.52, "b": 25.93, "gamma": 86.1}}}, "ground_state": {"method": "r²SCAN+rVV10", "program": "dft", "energy_above_hull_meV_per_atom": 61, "magnetic_order": "none"}, "notes_on_the_results": {"notes": ["Another cut of this face, which the learned potential puts about as low or lower, wasn't calculated to the end or failed a check."]}, "run_times": {"this_property": ["The learned potential PET-OMat, first guess at the structure, which DFT may not use (12 atoms): 18 s on 4 vCPUs (AMD EPYC).", "The learned potential PET-OMat, screening and relaxations of candidate slabs, 3 runs (at most 112 atoms): from 82 s (1 face) to 6.0 min (14 faces) on 16 vCPUs (AMD EPYC), summing to 10 min.", "r²SCAN+rVV10 relaxation in a fixed cell, 4 runs (cell with vacuum): from 24 s (24 atoms, 33 k-points, 5 steps) to 16 min (96 atoms, 12 k-points, 15 steps) on 16 vCPUs (AMD EPYC), summing to 22 min.", "r²SCAN+rVV10 single point, 7 runs: from 30 s (24 atoms, 80 k-points, cell with vacuum) to 6.6 min (96 atoms, 24 k-points, cell with vacuum) on 16 vCPUs (AMD EPYC), summing to 17 min.", "r²SCAN+rVV10 single point (12 atoms, 800 k-points): 2.7 min on 4 vCPUs (Intel Xeon Platinum 8488C).", "Together these used 13 vCPU-hours.", "These runs were for 4 cuts of its faces together."]}}